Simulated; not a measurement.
{"formula": "Sc3PdPt2", "space_group": "P4/mmm", "property": "orbital make-up of the electronic states", "method": {"name": "r²SCAN, with Löwdin's projections of the states", "program": "our DFT code", "known_error": "In our tests on 61 crystals, our DFT code and VASP agreed within 0.05 eV on a centre and 1 point on a share nine times in ten, but another choice of orbitals often changes a share by 10 to 60% of itself, and typically moves a centre by 0.1 eV, or by 0.3 for an early metal's d and 0.7 for a metal's p."}, "notes": ["Our DFT code projects the states on free atoms' orbitals, made orthogonal by Löwdin's method, and our own script averages over energy, so counts and shares are approximate.", "A shell's centre is the mean energy of the middle 80% of its filled states, over all its element's atoms, and its marks are the means around their 10% and 90% points. Its count includes its share of the bonds, so a formally empty shell has one too.", "Energies are from the Fermi level, and states are counted down to −12 eV, or −17 for Sc 3d. A shell may have gaps between its marks, so its centre is a mean and needn't be a level. Weight in a distant band can pull a mark far out, and the centre too.", "Densities of states are of both spins, and are converged to about 5%, except beside narrow peaks and in dips. Those at the Fermi level are averaged over about 0.1 eV, so beside a steep edge they take in its tail.", "The rest of the states lies in shells that aren't named, such as most elements' outer s, or in no orbital, as between the atoms. Most metals' empty p shells aren't projected on, so their neighbours' counts and shares take in part of that weight.", "The d shell of Sc is wide enough to take in part of the neighbours' states, so its weight in the filled states and at the Fermi level can be too high.", "These states are calculated without spin–orbit coupling, which would split Pt 5d."], "caution": "The crystal's structure or ground state is in some doubt; see the notes after the results.", "structure": {"cell": {"a": 3.29, "c": 9.85}, "sites": [["Sc", "1a", 0, 0, 0], ["Sc", "2g", 0, 0, 0.3308], ["Pd", "1d", 0.5, 0.5, 0.5], ["Pt", "2h", 0.5, 0.5, 0.1666]], "relaxed_in": "r²SCAN", "starting_structure": "a calculated one from the Alexandria database"}, "values": {"filled_shells": {"Sc 3d": {"electrons_per_atom": 1.8, "centre_eV": -2.9, "lower_mark_eV": -5.1, "upper_mark_eV": -0.4}, "Pd 4d": {"electrons_per_atom": 9.3, "centre_eV": -3.6, "lower_mark_eV": -4.6, "upper_mark_eV": -2.5}, "Pt 5d": {"electrons_per_atom": 9.0, "centre_eV": -3.9, "lower_mark_eV": -5.0, "upper_mark_eV": -2.4}}, "states_at_the_fermi_level_per_eV_per_atom": 0.56, "mean_states_per_eV_per_atom_in_ranges_from_the_fermi_level": {"−1.5 to 0 eV": 0.44, "−0.3 to 0 eV": 0.53, "0 to 0.3 eV": 0.67, "0 to 1.5 eV": 1.09}, "shares_at_the_fermi_level_percent": {"Sc 3d": 50, "Pt 5d": 14, "Pd 4d": 6, "the rest": 30}, "states_at_the_fermi_level_per_eV_per_atom_of_its_element": {"Sc 3d": 0.56, "Pd 4d": 0.21, "Pt 5d": 0.23}}, "ground_state": {"method": "r²SCAN", "program": "our DFT code", "energy_above_hull_meV_per_atom": 18, "magnetic_order": "none"}, "notes_on_the_results": {"notes": ["Within 1.5 eV of the Fermi level the density of states, per eV and atom and averaged over about 0.1 eV, is highest (1.74) at the upper end of that range. Within 1.5 eV of the Fermi level it is lowest (0.26) at −1.05 eV.", "The remaining notes are on the crystal's structure and ground state.", "Another structure of this formula, one from Alexandria in space group P-3m1, lies 16 meV per atom below the crystal."]}, "run_times": {"this_property": ["Our DFT code, r²SCAN single point with density of states (6 atoms, 484 k-points, 2,800-point k-mesh for the density of states): 29 s on 4 vCPUs (AMD EPYC)."]}}